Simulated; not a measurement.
{"formula": "Ba2As6O11", "space_group": "P1", "property": "Seebeck coefficient against doping and temperature", "of": {"carriers": "electrons"}, "method": {"name": "Boltzmann equation at a constant relaxation time, on HSE06's bands with spin–orbit coupling, as our own script fitted them to its levels and r²SCAN's", "program": "The DFT code and BoltzTraP2 26.3.1", "known_error": "In our only tests with gaps over 1 eV in r²SCAN, on three oxides and TiCoSb, whose gaps reach 2.2 eV, it fell short of all 14 measured coefficients, typically by a third. Our checks add no k-points between the lines that a note describes, so a value can occasionally be off by several times what they show, above all where many bands cross near an edge, as in a supercell."}, "notes": ["Each mass is that of one parabolic band with as many electrons and the same conductivity or Seebeck coefficient.", "While one sign of carrier conducts, the coefficient depends on how the relaxation time changes with energy, and not on its length. The second set of values has scattering in proportion to the density of states, which in doped crystals missed measurements by more, nearly always falling short, and sometimes had the wrong sign.", "The highest power factor is sought among the dopings of 10¹⁷ to 10²¹ per cm³ that give the coefficient the carriers' own sign, and leave the Fermi level within 0.5 eV of the gap.", "Doping only moves the Fermi level in the static crystal's bands, which is crude at 10²¹ per cm³. Phonon drag and polarons are left out, and whether the crystal can be so doped or so heated isn't calculated.", "The remaining notes are on the crystal's structure and ground state.", "The gap in r²SCAN is typically 20 to 30% too narrow, by our tests."], "caution": "Some of these results are doubtful; see the notes after them.", "structure": {"cell": {"a": 5.278, "b": 7.129, "c": 9.105, "alpha": 71.04, "beta": 86.42, "gamma": 82.83}, "sites": [["Ba", "1a", 0, 0, 0], ["Ba", "1a", 0.4692, 0.6168, 0.8624], ["As", "1a", 0.0404, 0.897, 0.5439], ["As", "1a", 0.4887, 0.7026, 0.3467], ["As", "1a", 0.499, 0.1804, 0.2658], ["As", "1a", 0.507, 0.166, 0.7059], ["As", "1a", 0.969, 0.4379, 0.1805], ["As", "1a", 0.9818, 0.4286, 0.6164], ["O", "1a", 0.1142, 0.9579, 0.7], ["O", "1a", 0.2365, 0.71, 0.2395], ["O", "1a", 0.2379, 0.2655, 0.1332], ["O", "1a", 0.2361, 0.3325, 0.7545], ["O", "1a", 0.3532, 0.7672, 0.5164], ["O", "1a", 0.5249, 0.9853, 0.881], ["O", "1a", 0.597, 0.9484, 0.2354], ["O", "1a", 0.7231, 0.3052, 0.1222], ["O", "1a", 0.7378, 0.3207, 0.753], ["O", "1a", 0.9052, 0.6612, 0.6535], ["O", "1a", 0.964, 0.62, 0.0066]], "relaxed_in": "r²SCAN", "starting_structure": "a calculated one from the Alexandria database"}, "values": {"net_doping_per_cm3": [1e+18, 1e+19, 1e+20, 1e+21], "seebeck_coefficient_microvolt_per_K": {"300 K": [-687, -489, -290, -95], "600 K": [-733, -535, -336, -133], "900 K": [-757, -559, -360, -158]}, "seebeck_coefficient_with_scattering_by_density_of_states_microvolt_per_K": {"300 K": [-681, -483, -284, -84], "600 K": [-720, -522, -323, -117], "900 K": [-743, -545, -346, -142]}, "seebeck_coefficient_by_axis_microvolt_per_K": {"best conducting": {"300 K": [-686, -487, -288, -92], "600 K": [-728, -530, -331, -127], "900 K": [-749, -550, -352, -147]}, "second": {"300 K": [-694, -496, -297, -101], "600 K": [-740, -541, -342, -138], "900 K": [-765, -567, -368, -166]}, "third": {"300 K": [-698, -500, -304, -141], "600 K": [-822, -624, -427, -240], "900 K": [-870, -672, -473, -274]}}, "conductivity_over_relaxation_time_1e18_per_ohm_m_s": {"300 K": [0.0074, 0.074, 0.73, 6.9], "600 K": [0.0064, 0.064, 0.63, 5.7], "900 K": [0.0052, 0.052, 0.52, 4.6]}, "conductivity_over_relaxation_time_by_axis_1e18_per_ohm_m_s": {"best conducting": {"300 K": [0.018, 0.18, 1.7, 16], "600 K": [0.015, 0.15, 1.5, 13], "900 K": [0.012, 0.12, 1.2, 10]}, "second": {"300 K": [0.0041, 0.041, 0.41, 4.1], "600 K": [0.0038, 0.038, 0.38, 3.5], "900 K": [0.0032, 0.032, 0.32, 2.9]}, "third": {"300 K": [0.00039, 0.0039, 0.039, 0.4], "600 K": [0.0005, 0.005, 0.051, 0.58], "900 K": [0.00067, 0.0067, 0.068, 0.76]}}, "fermi_level_above_the_conduction_band_bottom_eV": {"300 K": [-0.15, -0.09, -0.03, 0.06], "600 K": [-0.35, -0.23, -0.11, 0.04], "900 K": [-0.56, -0.38, -0.2, 0.0]}, "conductivity_mass_in_electron_masses": {"300 K": [3.8, 3.8, 3.8, 4.1], "600 K": [4.4, 4.4, 4.5, 4.9], "900 K": [5.4, 5.4, 5.4, 6.1]}, "seebeck_mass_in_electron_masses": {"300 K": [4.5, 4.5, 4.4, 3.4], "600 K": [3.2, 3.2, 3.1, 2.6], "900 K": [2.6, 2.6, 2.5, 2.2]}, "highest_power_factor_over_relaxation_time_1e10_W_per_m_K2_s": {"300 K": 8.5, "600 K": 12, "900 K": 12}, "doping_at_that_power_factor_per_cm3": {"300 K": 4e+20, "600 K": 5e+20, "900 K": 7e+20}, "seebeck_coefficient_at_that_power_factor_microvolt_per_K": {"300 K": -175, "600 K": -188, "900 K": -192}, "gap_of_these_bands_eV": 4.49}, "ground_state": {"method": "r²SCAN", "program": "dft", "energy_above_hull_meV_per_atom": 0, "magnetic_order": "none"}, "notes_on_the_results": {"notes": ["The bands are r²SCAN's, corrected by a fit to HSE06's own levels at 40 k-points. Near the edges the fit misses a point that is left out of it by about 3 meV, on average.", "The bands have a gap of 4.49 eV, against a gap of 3.70 eV in r²SCAN with spin–orbit coupling.", "Within 0.3 eV of their bottom, the conduction bands have minima at Γ (one valley), at Γ (one valley, 0.28 eV higher), at a point near k = (0.28, 0.42, −0.04) (2 valleys, in one spin–orbit branch, 0.28 eV higher) and at a point near k = (0.29, 0.43, −0.04) (2 valleys, in one spin–orbit branch, 0.30 eV higher). Here k is in the reciprocal axes of the conventional cell. Valleys with a barrier of under 15 meV between them count as one. Where the coupling parts the spins, a valley that is named for a point may lie beside it. Where two bands cross, the interpolation can make the crossing look like a valley.", "The sums count the calculated bands' states within 1.2 eV of the band edges, with BoltzTraP2's limit on the Fermi function's argument (fd._FD_XMAX) set to 60. For the second set, our script finds the mean squared velocity at each energy in bins of 0.005 meV, on up to eight randomly shifted k-meshes.", "BoltzTraP2 interpolated the bands from 610 k-points that symmetry leaves distinct, and misses further points near the edges by about 1 meV. The crystal's lattice planes lie up to 8.6 Å apart, so each k-point near a band edge was put on a line of 16 across the zone, at right angles to those planes. As a check, the sums were repeated with lines of half as many, and with a Fourier series that is smoother from one line to the next, each time with other random shifts. That changes the given tables of Seebeck coefficients and conductivities by 1% or less, with a coefficient's size taken as at least 86 μV/K and at most 500.", "The values without an axis are for grains of all orientations side by side. In so low a symmetry the axes are the conductivity's principal ones, which are found anew at each doping and temperature. It can conduct under 5% as well along the third as it does at best, so the coefficient there is of little use."]}, "run_times": {"this_property": ["r²SCAN+SOC single point with band energies, 5 runs (19 atoms, 36 k-points): from 36 s (bands at 26 k-points) to 91 s (bands at 81 k-points) on 16 vCPUs (AMD EPYC), summing to 5.3 min.", "Gaussian-process model of a hybrid's correction to the bands, 3 runs: 2 s each on 4 vCPUs (AMD EPYC), summing to 6 s.", "HSE06+SOC single point with band energies, 4 runs (19 atoms, 18 k-points, light settings): from 2.0 min (bands at 6 k-points) to 3.8 min (bands at 9 k-points) on 32 vCPUs (Intel Xeon), summing to 12 min.", "r²SCAN+SOC single point with band energies, 5 runs (19 atoms, 36 k-points): from 2.3 min to 4.3 min (both of those: bands at 81 k-points) on 16 vCPUs (Intel Xeon), summing to 17 min.", "BoltzTraP2, band interpolation and Boltzmann transport, 3 runs (19 atoms, 22 bands): from 25 s (306 irreducible k-points) to 30 s (610 irreducible k-points) on 4 vCPUs (AMD EPYC), summing to 82 s.", "BoltzTraP2, band interpolation and search for valleys (19 atoms, 22 bands, 212 irreducible k-points): 3 s on 4 vCPUs (AMD EPYC).", "Together these used 12 vCPU-hours."]}}